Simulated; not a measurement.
{"formula": "HfTiSnC", "space_group": "P-6m2", "property": "band gap", "method": {"name": "HSE06, without phonons or spin–orbit coupling", "program": "dft", "known_error": "In our tests HSE06 closed several narrow gaps, of up to 0.3 eV, and an optical one of 0.75 eV. A zero can also be false where the real crystal has a lower symmetry."}, "values": {"band_gap_eV": 0.0, "band_gap_with_spin_orbit_eV": null}, "structure": {"cell": {"a": 3.252, "c": 14.095}, "sites": [["Hf", "2g", 0, 0, 0.3284], ["Ti", "2h", "1/3", "2/3", 0.1627], ["Sn", "1a", 0, 0, 0], ["Sn", "1d", "1/3", "2/3", 0.5], ["C", "2i", "2/3", "1/3", 0.2397]], "relaxed_in": "r²SCAN", "starting_structure": "a calculated one from the Open Quantum Materials Database"}, "ground_state": {"method": "r²SCAN", "program": "dft", "energy_above_hull_meV_per_atom": 21, "band_gap_eV": 0.0, "band_gap_with_spin_orbit_eV": 0.0, "magnetic_order": "none"}, "notes_on_the_results": {"notes": ["HSE06 with spin–orbit coupling wasn't run, since so plain a metal would have no gap with it either."]}, "run_times": {"this_property": ["HSE06 single point with band energies (8 atoms, 128 k-points, bands at 6 k-points): 39 s on 16 vCPUs (AMD EPYC)."]}}